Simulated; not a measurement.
{"formula": "RhInSn", "space_group": "I4/mmm", "property": "band gap", "method": {"name": "HSE06, without phonons or spin–orbit coupling", "program": "dft", "known_error": "In our tests HSE06 closed several narrow gaps, of up to 0.3 eV, and an optical one of 0.75 eV. A zero can also be false where the real crystal has a lower symmetry."}, "values": {"band_gap_eV": 0.0, "band_gap_with_spin_orbit_eV": null}, "structure": {"cell": {"a": 4.459, "c": 12.743}, "sites": [["Rh", "4e", 0, 0, 0.1238], ["In", "4c", 0, 0.5, 0], ["Sn", "4d", 0, 0.5, 0.25]], "relaxed_in": "r²SCAN", "starting_structure": "a calculated one, made by putting other elements into a structure from the Materials Project or the Crystallography Open Database and relaxing it with the learned potential PET-OMat"}, "ground_state": {"method": "r²SCAN", "program": "dft", "energy_above_hull_meV_per_atom": 48, "band_gap_eV": 0.0, "band_gap_with_spin_orbit_eV": 0.0, "magnetic_order": "none"}, "notes_on_the_results": {"notes": ["HSE06 with spin–orbit coupling wasn't run, since so plain a metal would have no gap with it either."]}, "run_times": {"this_property": ["HSE06 single point with band energies (6 atoms, 147 k-points, bands at 7 k-points): 18 s on 16 vCPUs (AMD EPYC)."]}}